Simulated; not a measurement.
{"formula": "Sr3Pd2Sn7", "space_group": "Cmmm", "property": "plasma frequency and Fermi velocity", "method": {"name": "r²SCAN", "program": "The DFT code and BoltzTraP2 26.3.1", "known_error": "In our tests on 28 metals, its plasma frequencies missed the measured ones by 13% in the median and were mostly too high, most of all in the magnets Fe and FeSn, at 1.7 and 2.6 times the measured."}, "notes": ["BoltzTraP2 interpolated the bands from 2115 irreducible k-points. The sums over the Fermi surface are at 300 K, without spin–orbit coupling. The plasma frequency is Drude's, unscreened. All electrons are taken to have one mean free path λ, which isn't calculated. Correlations that make electrons heavier are left out."], "values": {"plasma_frequency_eV": 4.42, "rms_fermi_velocity_1e5_m_per_s": 6.76, "resistivity_times_mean_free_path_1e-16_ohm_m2": 17.8, "lowest_plasma_frequency_eV": 2.83, "highest_plasma_frequency_eV": 5.1, "resistivity_times_mean_free_path_along_best_axis_1e-16_ohm_m2": 13.7, "resistivity_times_mean_free_path_along_worst_axis_1e-16_ohm_m2": 37.8}, "structure": {"cell": {"a": 4.689, "b": 28.96, "c": 4.785}, "sites": [["Sr", "2a", 0, 0, 0], ["Sr", "4j", 0, 0.3187, 0.5], ["Pd", "4i", 0, 0.1299, 0], ["Sn", "2c", 0.5, 0, 0.5], ["Sn", "4i", 0, 0.2208, 0], ["Sn", "4i", 0, 0.4151, 0], ["Sn", "4j", 0, 0.0855, 0.5]], "relaxed_in": "r²SCAN", "starting_structure": "a calculated one from the Alexandria database"}, "ground_state": {"method": "r²SCAN", "program": "dft", "energy_above_hull_meV_per_atom": 34, "magnetic_order": "none"}, "notes_on_the_results": {"notes": ["The plasma frequency is 5.10 eV along c, 4.96 along a and 2.83 along b, with a root mean square of 4.42. On their own k-mesh, these sums have 0.44 states per eV and atom at the Fermi level.", "The resistivity times λ is 13.7 × 10⁻¹⁶ Ω m² along c, 14.4 along a and 37.8 along b, with a harmonic mean of 17.8."]}, "run_times": {"this_property": ["r²SCAN single point with band energies, 10 runs (12 atoms, 160 k-points): from 9 s (bands at 60 k-points) to 53 s (bands at 1,058 k-points) on 16 vCPUs (AMD EPYC), summing to 5.3 min.", "BoltzTraP2, band interpolation and Boltzmann transport, 5 runs (12 atoms, 6 bands): from 3 s (60 irreducible k-points) to 26 s (2,115 irreducible k-points) on 4 vCPUs (AMD EPYC), summing to 45 s.", "Together these used 88 vCPU-minutes."]}}